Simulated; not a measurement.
{"material": "amorphous In₆₆Ga₂₃Sn₁₁ oxide", "family": "amorphous oxide semiconductors", "design": {"base": "In", "second": "Sn", "second_percent": 11, "third": "Ga", "third_percent": 23, "fourth": null, "fourth_percent": 0}, "nominal_atomic_percent": {"Ga": 9.0, "In": 25.83, "O": 60.86, "Sn": 4.31}, "method": "One cell of this glass, which learned potentials quenched from the melt and DFT then relaxed. One cell's values scatter about the glass's. Springs kept the hot anions from pairing. So fast a quench leaves more disorder than a real glass has, and the composition may really crystallise or unmix. VASP then calculated the cells in r²SCAN+rVV10 at one k-point, without spin. A cell counts as relaxed if no force is over 0.15 eV/Å. A learned potential proposes how the ions follow a strain or a field, and directions in which it slides are pinned. That can leave one cell's modulus a fifth too high. The moduli are Voigt's averages, an upper bound. Neighbours are counted within 1.32 times the cation's usual distance to its three nearest anions, and their means are over the cations. The mean bond length averages each kind of bond's median. The formation energy is from the elements' crystals and molecules, whose runs had their own cutoff and k-meshes, with no correction. The electrons' responses are plain r²SCAN's. ε∞ is from our DFT code, by perturbation theory on a 3×3×3 mesh, with the cells as VASP had relaxed them. The ions' part of κ is VASP's, with Born charges from a finite field at one k-point. The spectrum is VASP's, of independent electrons on a 3×3×3 mesh, with the empty bands raised by HSE06's shift. Tauc's line is fitted where α is 30,000 to 200,000 per cm, and no gap is given where it ends well below the cells' lowest transitions. The index is at 633 nm, from our DFT code's ε∞, with that spectrum's dispersion.", "check_against_measurements": {"summary": "Against measurements on dense films and bulk glasses of oxides and oxynitrides, this method's mean error, and its root-mean-square error in a change, were: density 1% low and 5% (45 cases); Young's modulus 18% low and 21% (29 cases); index 1% high and 3% (34 cases); dielectric constant κ 3% low and 37% (76 cases); Tauc gap 13% low and 23% (31 cases, and 1 with no value). Over amorphous materials of all sorts, they were 1% high and 2% for 50 bond lengths, and 1% high and 13% for 53 coordination numbers. No formation energy or thermal conductivity was compared. Those cases had ε∞ from VASP's finite field at one k-point, so the index and κ with our DFT code's ε∞ haven't been compared with measurements.", "properties": {"density": {"bar": "met", "least_change_taken_as_resolved": "12%"}, "Young's modulus": {"bar": "missed, with an error in a change of 21% (23% among films), against a bar of 11% and 64% for predicting no change", "least_change_taken_as_resolved": "26%"}, "refractive index": {"bar": "missed, with an error in a change of 4.1% among films, against a bar of 3.5% and 19% for predicting no change", "least_change_taken_as_resolved": "7%"}, "dielectric constant κ": {"bar": "missed, with an error in a change of 37% (45% among films), against a bar of 15% and 90% for predicting no change", "least_change_taken_as_resolved": "57%"}, "mean bond length": {"bar": "missed, with an error in a change of 2.7% among films, against a bar of 2% and 22% for predicting no change", "least_change_taken_as_resolved": "4%"}, "mean coordination number": {"bar": "missed, with an error in a change of 13% (15% among films), against a bar of 10% and 69% for predicting no change", "least_change_taken_as_resolved": "17%"}}}, "atoms_in_the_cell": {"Ga": 9, "In": 25, "O": 59, "Sn": 4}, "density_g_per_cm3": 6.429, "youngs_modulus_gpa": 110.112, "mean_coordination": 5.342, "mean_bond_length_angstrom": 2.091, "formation_energy_ev_per_atom": -1.831, "static_dielectric_constant": 14.029, "refractive_index": 2.116, "bulk_modulus_gpa": 112.874, "shear_modulus_gpa": 41.166, "electronic_dielectric_constant": 4.233, "hse06_gap_between_levels_at_gamma_ev": 2.405, "failures": [], "structure_from_the_learned_potential": {"cubic_cell_side_angstrom": 10.844, "positions_angstrom": {"Ga": [[7.66, 0.043, 6.997], [9.127, 4.392, 6.103], [6.497, 2.794, 5.802], [7.771, 7.774, 3.504], [3.25, 0.4, 1.315], [7.809, 7.602, 10.19], [10.4, 1.656, 7.114], [1.889, 9.308, 7.013], [0.916, 3.132, 4.06]], "In": [[3.901, 2.713, 3.282], [4.682, 8.579, 2.978], [8.404, 7.491, 6.74], [2.794, 7.865, 0.546], [0.143, 3.636, 9.164], [5.677, 10.045, 9.753], [8.044, 2.188, 9.04], [3.156, 4.293, 9.999], [6.315, 0.392, 3.621], [0.21, 6.788, 9.002], [3.258, 3.665, 6.868], [5.718, 5.343, 1.698], [3.464, 7.182, 8.481], [0.554, 5.084, 1.311], [10.779, 7.975, 3.01], [5.885, 5.8, 5.026], [8.611, 2.955, 2.922], [2.537, 0.782, 9.012], [5.253, 9.109, 6.083], [2.443, 0.392, 4.888], [8.416, 4.591, 0.296], [6.379, 5.214, 8.208], [10.165, 9.996, 9.169], [5.734, 2.255, 0.381], [0.12, 1.61, 0.893]], "O": [[4.893, 1.216, 2.028], [9.102, 0.623, 8.109], [2.787, 0.182, 6.932], [8.068, 3.31, 4.904], [4.319, 7.241, 4.533], [9.29, 7.969, 4.625], [1.403, 7.416, 7.409], [7.863, 10.729, 5.166], [6.932, 1.774, 7.222], [0.679, 1.7, 8.528], [8.884, 8.004, 1.927], [6.874, 0.955, 10.186], [10.628, 1.118, 5.439], [4.635, 4.639, 3.542], [10.194, 5.351, 10.182], [3.212, 9.451, 1.822], [4.346, 5.36, 8.575], [1.91, 4.34, 2.908], [1.387, 3.599, 0.087], [7.284, 9.23, 0.012], [6.316, 9.869, 7.721], [3.978, 6.726, 1.932], [6.895, 6.194, 3.252], [9.477, 3.251, 7.556], [3.604, 8.506, 7.001], [2.837, 5.306, 5.649], [7.588, 5.439, 6.394], [9.376, 9.342, 6.96], [1.069, 7.106, 1.528], [5.37, 4.173, 6.402], [1.216, 6.825, 4.285], [7.913, 0.902, 2.345], [7.182, 7.14, 8.486], [2.155, 6.395, 9.988], [1.09, 9.58, 5.307], [4.459, 3.893, 0.712], [3.456, 2.695, 8.659], [2.424, 2.599, 5.114], [1.433, 4.653, 7.817], [1.784, 0.712, 0.224], [7.016, 3.875, 9.607], [9.523, 4.753, 2.089], [9.568, 8.068, 9.648], [4.194, 0.515, 10.392], [10.78, 4.301, 5.169], [6.747, 7.826, 5.437], [5.435, 1.984, 4.59], [10.632, 2.335, 2.822], [9.865, 10.724, 0.269], [9.993, 6.062, 7.026], [7.016, 3.541, 1.634], [9.522, 2.731, 10.553], [10.175, 10.034, 3.059], [7.077, 6.204, 0.279], [2.448, 1.197, 2.934], [4.521, 10.178, 4.449], [6.69, 9.234, 2.841], [4.286, 8.396, 9.981], [1.323, 9.694, 8.782]], "Sn": [[9.883, 10.069, 5.065], [2.982, 5.928, 3.689], [8.523, 9.981, 1.539], [0.964, 5.868, 6.119]]}}, "structure_relaxed_by_dft": {"cubic_cell_side_angstrom": 10.829, "positions_angstrom": {"Ga": [[7.695, 0.013, 6.98], [9.107, 4.399, 6.103], [6.47, 2.78, 5.803], [7.753, 7.779, 3.51], [3.241, 0.399, 1.302], [7.805, 7.584, 10.184], [10.385, 1.679, 7.093], [1.905, 9.287, 6.998], [0.907, 3.077, 4.079]], "In": [[3.879, 2.74, 3.235], [4.686, 8.554, 2.965], [8.388, 7.498, 6.731], [2.771, 7.869, 0.54], [0.147, 3.625, 9.169], [5.669, 10.031, 9.734], [8.027, 2.172, 9.032], [3.158, 4.282, 10.002], [6.297, 0.413, 3.603], [0.21, 6.769, 8.991], [3.246, 3.637, 6.855], [5.701, 5.331, 1.706], [3.452, 7.164, 8.473], [0.555, 5.062, 1.333], [10.752, 7.958, 2.995], [5.868, 5.794, 5.03], [8.598, 2.954, 2.927], [2.56, 0.779, 8.99], [5.244, 9.132, 6.083], [2.52, 0.38, 4.869], [8.404, 4.577, 0.304], [6.373, 5.2, 8.213], [10.178, 9.994, 9.162], [5.736, 2.248, 0.385], [0.121, 1.588, 0.907]], "O": [[4.89, 1.209, 2.028], [9.119, 0.638, 8.112], [2.857, 0.16, 6.923], [8.043, 3.312, 4.905], [4.306, 7.234, 4.523], [9.291, 7.971, 4.62], [1.382, 7.411, 7.386], [7.857, 10.742, 5.127], [6.923, 1.744, 7.214], [0.72, 1.712, 8.48], [8.867, 7.995, 1.915], [6.881, 0.931, 10.192], [10.59, 1.165, 5.401], [4.636, 4.642, 3.552], [10.168, 5.344, 10.174], [3.215, 9.438, 1.824], [4.352, 5.355, 8.605], [1.917, 4.311, 2.921], [1.391, 3.586, 0.102], [7.263, 9.211, 0.015], [6.331, 9.842, 7.715], [3.953, 6.711, 1.916], [6.869, 6.2, 3.25], [9.451, 3.263, 7.569], [3.608, 8.443, 6.959], [2.834, 5.292, 5.647], [7.56, 5.45, 6.385], [9.337, 9.368, 6.926], [1.057, 7.093, 1.519], [5.352, 4.164, 6.415], [1.203, 6.812, 4.274], [7.901, 0.918, 2.329], [7.175, 7.125, 8.474], [2.145, 6.386, 9.977], [1.096, 9.608, 5.3], [4.426, 3.862, 0.759], [3.47, 2.693, 8.658], [2.429, 2.566, 5.121], [1.427, 4.65, 7.815], [1.769, 0.686, 0.2], [6.988, 3.848, 9.612], [9.503, 4.756, 2.106], [9.555, 8.063, 9.605], [4.201, 0.528, 10.38], [10.769, 4.276, 5.172], [6.734, 7.844, 5.416], [5.391, 1.988, 4.582], [10.607, 2.323, 2.817], [9.851, 10.702, 0.267], [9.966, 6.055, 7.002], [6.998, 3.539, 1.646], [9.509, 2.717, 10.551], [10.175, 10.031, 3.028], [7.049, 6.182, 0.274], [2.428, 1.205, 2.914], [4.509, 10.165, 4.43], [6.679, 9.243, 2.825], [4.267, 8.402, 9.961], [1.346, 9.671, 8.775]], "Sn": [[9.882, 10.089, 5.028], [2.974, 5.919, 3.688], [8.494, 9.975, 1.526], [0.96, 5.856, 6.108]]}}, "run_times": ["r²SCAN response to a field in our DFT code, 4 runs (97 to 100 atoms): 27 to 35 s each on one H100."]}